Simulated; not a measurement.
{"formula": "Fe4O5", "space_group": "Cmc2_1", "property": "the elastic constants, and the bulk, shear and Young's moduli", "method": {"name": "small strains, starting from the crystal as relaxed in vdW-DF2", "program": "VASP 6.6.1", "run_in": "vdW-DF2", "as_run": ["VASP strained the relaxed crystal, in vdW-DF2."], "in_general": "The cell is strained slightly along each independent direction, its atoms are relaxed, and the elastic constants are read from the stresses, in the ground state's own method and magnetic order. The moduli are Hill's means for a dense polycrystal at 0 K. They say how a perfect crystal gives at first, and nothing of when it yields or breaks. Our DFT code, VASP or ABINIT gives the forces and stresses, and our own scripts fit the constants to them. Outside our DFT code they also relax the atoms, and they correct VASP's stress for its cutoff.", "caveats": ["The ground state's runs didn't search the filling of the open d or f shell, so a state of lower energy, perhaps with a gap, may have been missed."]}, "notes": ["VASP strained the relaxed crystal, in vdW-DF2."], "values": {"bulk_modulus_in_GPa": null, "shear_modulus_in_GPa": null, "Young's_modulus_in_GPa": null}, "structure": {"cell": {"a": 2.893, "b": 10.108, "c": 12.961}, "sites": [["Fe", "4a", 0, 0.0055, 0], ["Fe", "4a", 0, 0.2387, 0.1287], ["Fe", "4a", 0, 0.252, 0.8708], ["Fe", "4a", 0, 0.4922, 0.2508], ["O", "4a", 0, 0.1265, 0.3022], ["O", "4a", 0, 0.1522, 0.7138], ["O", "4a", 0, 0.3465, 0.0018], ["O", "4a", 0, 0.3976, 0.3994], ["O", "4a", 0, 0.4156, 0.6141]], "relaxed_in": "vdW-DF2", "starting_structure": "a measured one from the Crystallography Open Database"}, "notes_on_the_results": {"notes": ["Stiffness: no result. A strained cell's calculation didn't finish."]}, "run_times": {"this_calculation": ["The learned potential PET-OMat, finite-difference Hessian to precondition DFT's relaxation, 2 runs (18 atoms): 12 to 14 s each on 4 vCPUs (AMD EPYC).", "VASP, vdW-DF2 relaxation in a fixed cell for the elastic constants, unfinished (18 atoms, 2,000 k-points, spin-polarised): 10 h on 32 vCPUs (AMD EPYC).", "Together these used 320 vCPU-hours."]}}